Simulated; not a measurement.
{"step": "Si–Si + H₂ → Si–H + H–Si", "site": "a vacancy of O", "place": "0.1 Å into the Si₀.₅Ge₀.₅ from interface 1, relaxed Si₀.₅Ge₀.₅(001) under SiO₂", "stack": "SiO₂ on relaxed Si₀.₅Ge₀.₅(001)", "series": ["Si–Si + H₂ → Si–H + H–Si, at the vacancy that O143 leaves in a stack of SiO₂ on relaxed Si₀.₇₅Ge₀.₂₅(001), and in stacks of the same bonding, by the channel's share of Ge"], "model": "The clean cell has 212 atoms and is 11.1 × 11.1 Å in the plane. It repeats 18 Å of Si₀.₅Ge₀.₅ and 12 Å of amorphous SiO₂, with no vacuum. In the plane the Si₀.₅Ge₀.₅ has r²SCAN's lattice constant (a = 5.550 Å). The alloy is ordered, but its atoms that bond to the film's anions are all Si, and those that bear H are Ge. Its band edges are those of a 16-atom cell, which in r²SCAN lay within 0.06 eV (about 10% of the gap) of the mean of six random 64-atom ones. The film is one small, fully bonded network of about 2.2 g/cm³, which stands in for the glass. The channel's atoms with one, two and three bonds to O number 5, 2 and 1 at interface 1, and 4, 3 and 2 at interface 2. The cell is one of 48 networks that were annealed by switching bonds under a model of springs, with four H atoms on chosen sorts of site. The learned potential PET-MAD relaxed the lowest, and r²SCAN chose among eight for a low energy, a clean gap, a small field in the channel and a usual density. The cell was aged until 47 anneals and pushes with PET-MAD proposed nothing that r²SCAN put 0.01 eV lower. r²SCAN then relaxed its atoms and its period. A real interface has many local structures, and this is only one.", "method": "Plane-wave PAW DFT in our DFT code, with waves that fade out about a cutoff of 510 eV and end at 561, the one k-point (¼, ¼, ¼) and 0.01 eV of Gaussian smearing. A model of springs sketched routes for this step, with its possible partners and the sides from which they meet. A learned potential followed those, and proposed 4 routes. The meta-GGA r²SCAN took a single point at each one's top, and relaxed the ends of each, with all atoms free in a fixed lattice. It ran a climbing-image nudged elastic band of five inner images on 2 of them, and the one with about the lowest top is given, with a preference for the named bonds and for low ends. The screened hybrid HSE06 then relaxed that route's ends and band again. The values in the double range-separated hybrid HISS are single points on HSE06's structures. The values in r²SCAN+rVV10 and the GGA RPBE are single points on r²SCAN's structures. The periodic images of each stage's fitted dipole are removed by this study's own model of layered dielectrics. Every functional's start, top and end were solved with a search for lower electronic states. This is one step at one site of one model, and another mechanism can be lower. The energies have no vibrations, tunnelling or temperature.", "known_errors": "Against 10 measured activation energies of H₂'s reaction with dangling bonds and of the H's loss, with zero-point terms, HSE06 was 0.35 eV off on average (16% of their size). That missed our marks, but beat predicting no change between like cases. The others' mean misses were: HISS 0.36 eV (17%), r²SCAN 0.39 eV (18%). At the Si and Ge of a channel, its barriers counted from H₂ in the gas were on average 0.33 eV too low (21%), and its energies to free an H atom 0.48 eV too high (18%). Some of the measured barriers count from H₂ dissolved in the oxide, which could move that first error by 0.1 eV (6%) either way. Those are all in Si, SiGe, SiC or SiO₂, and no other material's, passivant's or step's energy was checked. In 162 cases drawn at random, a wider search from another seed found a top over 0.1 eV lower in r²SCAN for 11, by up to 1.05 eV (65% of its barrier). In 124 cases, VASP's r²SCAN barrier on the same structures differed by 0.01 eV on average (0.9%). A site alone was relaxed once from the clean stack's structure, with no search for lower forms. ", "notes": ["In r²SCAN another route's start, with the reactants placed otherwise, lies 0.61 eV under this one's, so the barrier from there is that much higher."], "conventions": "The reaction energy is the end's less the start's. Each is this route's own local minimum, with the reactants or the products side by side, and their lowest form can lie well under it. Atoms keep their numbers in the clean stack, but for added ones and the site's own H, which follow those, and z runs across the layers. Each near atom is given in one periodic image, so a bond may cross the cell's edge. An IAO charge is an atom's charge in our DFT code's intrinsic atomic orbitals.", "bonds_in_HSE06": {"broken": ["Si103–Si105", "H213–H214"], "formed": ["Si103–H213", "Si105–H214"]}, "barrier_eV": {"HSE06": 1.55, "HISS": 1.66, "r²SCAN": 1.45, "r²SCAN+rVV10": 1.45, "RPBE": 1.46}, "reverse_barrier_eV": {"HSE06": 1.79, "HISS": 2.01, "r²SCAN": 1.73, "r²SCAN+rVV10": 1.71, "RPBE": 1.61}, "reaction_energy_eV": {"HSE06": -0.24, "HISS": -0.35, "r²SCAN": -0.28, "r²SCAN+rVV10": -0.26, "RPBE": -0.15}, "eV over the neutral site alone and H₂ in the gas": {"start": {"HSE06": 0.74, "HISS": 0.75, "r²SCAN": 0.75, "r²SCAN+rVV10": 0.66, "RPBE": 1.01}, "top": {"HSE06": 2.29, "HISS": 2.42, "r²SCAN": 2.2, "r²SCAN+rVV10": 2.11, "RPBE": 2.47}, "end": {"HSE06": 0.5, "HISS": 0.41, "r²SCAN": 0.47, "r²SCAN+rVV10": 0.4, "RPBE": 0.85}}, "agreement_of_the_functionals": {"spread_of_the_barrier": "0.21 eV, or 14% of HSE06's barrier", "all_give_the_reaction_energy_one_sign": true}, "paths": {"HSE06": {"distance_along_it_angstrom": [0.0, 0.27, 1.68, 2.62, 3.42, 4.28, 5.18], "uncorrected_energy_eV": [0.0, 0.02, 1.55, 0.64, 0.2, -0.12, -0.24], "lengths_angstrom": {"Si103–Si105": [2.46, 2.46, 2.86, 3.28, 3.44, 3.4, 3.35], "Si103–H213": [2.66, 2.59, 1.75, 1.5, 1.47, 1.49, 1.5], "Si105–H214": [2.38, 2.36, 1.76, 1.54, 1.5, 1.48, 1.48], "H213–H214": [0.76, 0.76, 1.19, 1.83, 1.94, 2.0, 2.04]}}, "r²SCAN": {"distance_along_it_angstrom": [0.0, 0.88, 1.72, 2.51, 3.57, 4.26, 5.21], "uncorrected_energy_eV": [0.0, 0.29, 1.45, 0.67, 0.11, -0.14, -0.28], "lengths_angstrom": {"Si103–Si105": [2.46, 2.53, 2.86, 3.22, 3.42, 3.42, 3.36], "Si103–H213": [2.67, 2.23, 1.76, 1.53, 1.48, 1.48, 1.49], "Si105–H214": [2.38, 2.17, 1.75, 1.56, 1.5, 1.49, 1.48], "H213–H214": [0.75, 0.77, 1.18, 1.77, 1.95, 1.99, 2.04]}}}, "hydrogen's_vibrations_in_r²SCAN": {"moving_atoms_with_all_others_held": ["H213", "H214"], "harmonic_modes_per_cm": {"start": [462, 469, 524, 585, 676, 4086], "top": ["959i", 728, 918, 1058, 1232, 1631], "end": [609, 712, 812, 1163, 2080, 2185], "H₂ in the gas": [4437]}, "zero_point_energy_to_add_eV": {"barrier": {"H": -0.077, "D": -0.054}, "top_over_H₂_in_the_gas": {"H": 0.07, "D": 0.05}, "reverse_barrier": {"H": -0.124, "D": -0.087}, "reaction_energy": {"H": 0.047, "D": 0.033}}}, "rates": {"about": "Estimates as (kT/h) exp(−barrier/kT), with any zero-point term above, and with no entropy or tunnelling. They are for atoms that already lie as at that end, so the supply of a reactant isn't in them. A barrier under 0.15 eV has none, nor has a path with no top between its ends, or an end that is held or that lies over a dip. The isotope ratio is from the harmonic partition functions of the modes above. An error of 0.1 eV is a factor of 18 at 125 °C, and of 6 at 400 °C.", "forward at 125 °C": {"log10_per_second": {"HSE06": -5.7, "HISS": -7.1, "r²SCAN": -4.5, "r²SCAN+rVV10": -4.5, "RPBE": -4.6}, "spread_in_decades": 2.6, "rate_over_that_with_D_for_every_moving_H": 3.0}, "forward at 400 °C": {"log10_per_second": {"HSE06": 2.1, "HISS": 1.3, "r²SCAN": 2.9, "r²SCAN+rVV10": 2.9, "RPBE": 2.8}, "spread_in_decades": 1.6, "rate_over_that_with_D_for_every_moving_H": 2.3}, "reverse at 125 °C": {"log10_per_second": {"HSE06": -8.2, "HISS": -11.0, "r²SCAN": -7.4, "r²SCAN+rVV10": -7.2, "RPBE": -5.9}, "spread_in_decades": 5.1, "rate_over_that_with_D_for_every_moving_H": 3.1}, "reverse at 400 °C": {"log10_per_second": {"HSE06": 0.7, "HISS": -1.0, "r²SCAN": 1.1, "r²SCAN+rVV10": 1.3, "RPBE": 2.0}, "spread_in_decades": 3.0, "rate_over_that_with_D_for_every_moving_H": 2.1}}, "electrons_in_HSE06": {"gap of Si₀.₅Ge₀.₅, eV": 0.93, "start": {"iao_charges": {"H213": 0.01, "H214": 0.02, "Si105": 1.04, "Si103": 0.53}}, "top": {"iao_charges": {"H213": 0.01, "H214": -0.21, "Si105": 1.14, "Si103": 0.6}}, "end": {"iao_charges": {"H213": -0.16, "H214": -0.18, "Si105": 1.19, "Si103": 0.72}}}, "ends_in_HSE06": {"start": [{"atom": "H213", "bonds_angstrom": {"H214": 0.759}}, {"atom": "H214", "bonds_angstrom": {"H213": 0.759}}, {"atom": "Si105", "bonds_angstrom": {"O209": 1.644, "O150": 1.65, "Ge102": 2.44, "Si103": 2.457}, "bond_angles_degrees": [104.5, 105.3, 106.6, 106.7, 115.2, 117.8]}, {"atom": "Si103", "bonds_angstrom": {"O201": 1.665, "Si96": 2.385, "Si105": 2.457, "Ge95": 2.505}, "bond_angles_degrees": [103.0, 104.3, 108.8, 111.7, 113.1, 115.7]}], "end": [{"atom": "H213", "bonds_angstrom": {"Si103": 1.495}}, {"atom": "H214", "bonds_angstrom": {"Si105": 1.477}}, {"atom": "Si105", "bonds_angstrom": {"H214": 1.477, "O209": 1.638, "O150": 1.644, "Ge102": 2.453}, "bond_angles_degrees": [98.1, 104.1, 108.4, 110.3, 113.6, 122.7]}, {"atom": "Si103", "bonds_angstrom": {"H213": 1.495, "O201": 1.65, "Si96": 2.299, "Ge95": 2.45}, "bond_angles_degrees": [90.8, 104.8, 112.9, 113.2, 114.1, 117.6]}]}, "near_atoms_in_HSE06_angstrom": {"start": {"H214": [0.0, -0.43, -0.38], "H213": [-0.56, 0.08, -0.34], "Si105": [1.34, 1.24, 0.66], "O150": [0.63, 0.48, 1.93], "O179": [-1.19, -1.42, 1.68], "Si128": [-1.82, -1.88, 0.26], "Ge102": [2.49, -0.23, -0.92], "Si119": [-0.67, -0.22, 2.61], "Si103": [-0.08, 2.67, -0.76], "Si94": [1.08, -1.5, -2.4], "Ge95": [-1.66, 1.31, -2.15], "Si101": [-0.14, -2.93, -1.01], "Si98": [-3.08, -0.25, -0.93], "O193": [-1.83, 0.89, 2.7], "O209": [2.49, 2.22, 1.31], "O212": [1.08, -3.55, -0.07], "Si85": [-0.3, -0.08, -3.67], "H106": [3.39, -1.26, -0.22], "O201": [-0.78, 3.84, 0.2], "O189": [-4.07, 0.59, 0.14], "O186": [-0.17, 3.47, 2.73], "Ge91": [3.94, 1.25, -2.25], "Si113": [4.08, 2.21, 1.6], "Si96": [1.16, 3.9, -2.38], "O158": [4.61, 0.71, 1.3], "Si123": [-0.67, 4.56, 1.64], "Ge88": [2.49, 2.5, -3.79], "Si99": [4.69, 3.26, -1.1], "Si104": [2.95, 4.91, -1.24], "O154": [2.55, 5.38, 0.29]}, "top, those over 0.1 Å from the start": {"H214": [0.0, 0.0, 0.0], "H213": [-0.01, 1.18, -0.16], "Si105": [1.34, 0.89, 0.71], "O150": [0.73, 0.4, 2.16], "Ge102": [2.55, -0.27, -1.0], "Si119": [-0.64, -0.27, 2.7], "Si103": [-0.11, 2.76, -0.89], "O209": [2.41, 2.05, 1.25], "H106": [3.47, -1.33, -0.36], "Si113": [4.0, 2.14, 1.56]}, "end, those over 0.1 Å from the start": {"H214": [0.07, 1.37, 0.72], "H213": [1.16, 2.06, -0.86], "Si105": [1.4, 0.87, 1.09], "O150": [0.98, 0.07, 2.46], "O179": [-0.99, -1.4, 1.6], "Ge102": [2.45, -0.26, -0.82], "Si119": [-0.55, -0.4, 2.77], "Si103": [-0.05, 2.89, -1.14], "Si98": [-3.0, -0.18, -0.92], "O193": [-1.66, 0.78, 2.79], "O209": [2.47, 2.05, 1.48], "H106": [3.44, -1.33, -0.33], "O201": [-0.58, 3.74, 0.17], "O186": [-0.08, 3.41, 2.76], "Ge91": [3.83, 1.29, -2.21], "Si96": [1.14, 4.19, -2.62], "O158": [4.71, 0.75, 1.33], "Si123": [-0.56, 4.47, 1.61], "Si104": [2.94, 5.0, -1.32]}}, "other_routes_in_r²SCAN": ["Its top lies 0.11 eV over the given one's."], "run_times": ["r²SCAN relaxation in our DFT code (212 atoms): 49 s on 16 vCPUs (AMD EPYC).", "r²SCAN single point with a search for lower states in our DFT code, 5 runs (211 to 213 atoms): 126 to 248 s each on 16 vCPUs (AMD EPYC, Intel Xeon).", "sketches of the reaction's routes from a model of springs: 5 s on 2 vCPUs (AMD EPYC).", "searches for saddles and their ends with a learned potential, and not DFT (213 atoms): 61 s on one shared H100.", "r²SCAN single point in our DFT code, 4 runs (213 atoms): 41 to 73 s each on 16 vCPUs (AMD EPYC, Intel Xeon, Intel Xeon 6975P-C).", "r²SCAN relaxation of a reaction's end in our DFT code, 9 runs (211 to 213 atoms): 72 to 205 s each on 16 vCPUs (AMD EPYC, AMD EPYC 9755, Intel Xeon, Intel Xeon 6975P-C).", "r²SCAN elastic band in our DFT code, 2 runs (213 atoms): 808 to 975 s each on 16 vCPUs (AMD EPYC).", "HSE06 relaxation in our DFT code (212 atoms): 384 s on 16 vCPUs (AMD EPYC).", "HSE06 single point with a search for lower states in our DFT code, 5 runs (211 to 213 atoms): 34 to 36 s each on one H100.", "HSE06 relaxation of a reaction's end in our DFT code, 2 runs (213 atoms): 217 to 563 s each on 16 vCPUs (AMD EPYC, Intel Xeon).", "HSE06 elastic band in our DFT code (213 atoms): 1,671 s on 32 vCPUs (AMD EPYC).", "HSE06 relaxation of a reaction's end in our DFT code (211 atoms): 14 s on one H100.", "HISS single point with a search for lower states in our DFT code, 4 runs (211 to 213 atoms): 47 to 51 s each on one H100.", "HISS single point with a search for lower states in our DFT code (212 atoms): 56 s on one H200.", "RPBE single point with a search for lower states in our DFT code, 5 runs (211 to 213 atoms): 69 to 238 s each on 16 vCPUs (AMD EPYC, Intel Xeon).", "r²SCAN+rVV10 single point with a search for lower states in our DFT code, 5 runs (211 to 213 atoms): 106 to 266 s each on 16 vCPUs (AMD EPYC, Intel Xeon).", "r²SCAN displacements of hydrogen in our DFT code, 3 runs (213 atoms): 331 to 371 s each on 16 vCPUs (AMD EPYC)."]}